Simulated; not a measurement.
{"formula": "CsErP4O12", "space_group": "P2_1/c", "property": "relaxed structure and formation energy", "method": {"name": "r²SCAN", "program": "our DFT code", "known_error": "On compounds of trivalent lanthanides with 4f in the core in our tests, it missed measured volumes by 1.5% and five formation enthalpies by 0.1 eV per atom on average. Its competing phases and elements may have used any of our builds. Put on one zero, their energies agreed within 0.13 meV per atom in nine of ten, but about one magnetic run in fifty ended in another state."}, "notes": ["A learned potential took the relaxation's first steps, and DFT finished it. No distortion of lower symmetry was looked for, except any that an order of spins or orbitals brings, so the crystal may be unstable against one.", "The hull is built from a list of measured and predicted phases of these elements, in the same method. Most of those were relaxed by a learned potential and then loosely by DFT, which in a few left the potential's cell as it was.", "A label such as P1 counts that element's sites, in the structure's order.", "The formation energy is relative to bcc Cs, hcp Er (taken without spin, though weak 5d moments would lower that metal by about 20 meV per atom in r²SCAN with 4f frozen), black P (measured enthalpies usually start from red P or else from white P, which lies higher) and O₂ molecules.", "Our list of phases has no other structure of this formula, so none was compared.", "Er is calculated as trivalent, with its 4f electrons held in the core, so their moment and levels are left out. Its PAW file is pslibrary's, regenerated with an added f projector that was set by agreement with VASP.", "Holding 4f in the core leaves false steps in formation energy from one lanthanide to the next. In our tests against measurement, and relative to La₂O₃, the sesquioxides in plain r²SCAN are bound too weakly by 0.4 eV for each Pr, 0.25 for Nd and 0.1 for Sm, and too strongly by up to 0.1 for Tb to Er and 0.2 for Tm. Gd's and Lu's, with 4f in the valence, are 0.15 and 0.2 too weak on that scale. The steps are smaller in alloys. The energy above the hull mostly cancels these steps. A frozen 4f shell overstates the lanthanides' contraction. In our r²SCAN tests against measured cells, insulators' volumes were typically 2% too large with Pr or Nd and 1 to 2% too small with Dy to Tm, against 0.5% too large with Y, La or Lu.", "The gap in r²SCAN is usually too narrow, but the 4f levels that are left out, above all Pr's and Tb's, can really lie inside a wide gap, and make the real one narrower still."], "values": {"formation_energy_eV_per_atom": -2.681, "energy_above_hull_meV_per_atom": 0, "band_gap_eV": 6.51, "gap_is_direct": true, "least_direct_gap_eV": 6.51, "density_g_per_cm3": 4.24, "volume_Å3_per_atom": 13.39, "magnetic_order_without_4f_moments": "none", "dimensions_of_bonding": 3, "is_polar": false, "nearest_neighbours_Å": {"P–O": 1.48, "Er–O": 2.27, "Cs–O": 3.07}, "neighbours": {"Cs": "14 O at 3.07 to 3.81 Å [1 more O at 4.19 Å]", "Er": "8 O at 2.27 to 2.39 Å [ErO₈ square antiprism]", "P1, P2, P3 and P4": "4 O at 1.48 to 1.61 Å", "O1": "2 P at 1.61 Å (124° apart)", "O2 and O5": "1 P at 1.49 Å, 1 Er at 2.38 to 2.39 Å and 2 Cs (1 at 3.10 to 3.31 and 1 at 3.63 to 3.81 Å)", "O3, O9, O10, O11 and O12": "1 P at 1.48 to 1.49 Å, 1 Er at 2.29 to 2.36 Å and 1 Cs at 3.07 to 3.26 Å", "O4, O6 and O7": "2 P at 1.60 to 1.61 Å (130 to 134° apart) and 1 Cs at 3.22 to 3.50 Å", "O8": "1 P at 1.49 Å, 1 Er at 2.27 Å and 1 Cs at 3.71 Å"}, "shortest_distances_of_other_pairs_Å": {"Cs–P": 3.61}, "lowest_mixture_of_other_formulas": [{"formula": "ErP3O9", "space_group": "P2_1/m", "share_of_atoms": 0.722, "formation_energy_eV_per_atom": -2.748, "structure_is_from": "the Materials Project"}, {"formula": "CsPO3", "space_group": "P2_1/c", "share_of_atoms": 0.278, "formation_energy_eV_per_atom": -2.452, "structure_is_from": "the Materials Project"}], "energy_above_that_mixture_meV_per_atom": -15}, "structure": {"cell": {"a": 10.209, "b": 8.83, "c": 12.809, "beta": 123.39}, "sites": [["Cs", "4e", 0.2178, 0.0642, 0.0408], ["Er", "4e", 0.3161, 0.7267, 0.8191], ["P", "4e", 0.0302, 0.0264, 0.2876], ["P", "4e", 0.1995, 0.6117, 0.0277], ["P", "4e", 0.3305, 0.1724, 0.3715], ["P", "4e", 0.391, 0.0905, 0.7437], ["O", "4e", 0.0402, 0.5472, 0.907], ["O", "4e", 0.0799, 0.5852, 0.7281], ["O", "4e", 0.1274, 0.5956, 0.2934], ["O", "4e", 0.1603, 0.1583, 0.3509], ["O", "4e", 0.1633, 0.7137, 0.1012], ["O", "4e", 0.2707, 0.0463, 0.6003], ["O", "4e", 0.2835, 0.2078, 0.7609], ["O", "4e", 0.2964, 0.6728, 0.9834], ["O", "4e", 0.3748, 0.0277, 0.3396], ["O", "4e", 0.4238, 0.5442, 0.3242], ["O", "4e", 0.4346, 0.2445, 0.4955], ["O", "4e", 0.4757, 0.6758, 0.7437]], "relaxed_in": "r²SCAN", "before_relaxation": {"source": "a calculated one from the Materials Project", "space_group": "P2_1/c", "cell": {"a": 10.377, "b": 8.923, "c": 12.948, "beta": 123.44}, "sites": [["Cs", "4e", 0.2184, 0.0651, 0.0394], ["Er", "4e", 0.3158, 0.7262, 0.8191], ["P", "4e", 0.0318, 0.0273, 0.2875], ["P", "4e", 0.2008, 0.6118, 0.0275], ["P", "4e", 0.3301, 0.1722, 0.3704], ["P", "4e", 0.3915, 0.0895, 0.7438], ["O", "4e", 0.0428, 0.5458, 0.9075], ["O", "4e", 0.08, 0.5844, 0.7277], ["O", "4e", 0.125, 0.596, 0.2921], ["O", "4e", 0.1606, 0.1601, 0.3495], ["O", "4e", 0.1651, 0.7142, 0.1007], ["O", "4e", 0.2714, 0.0457, 0.6005], ["O", "4e", 0.2849, 0.2083, 0.76], ["O", "4e", 0.2964, 0.6728, 0.9828], ["O", "4e", 0.3721, 0.0271, 0.3381], ["O", "4e", 0.4228, 0.5446, 0.3243], ["O", "4e", 0.4344, 0.2434, 0.4944], ["O", "4e", 0.4759, 0.6731, 0.7442]]}}, "notes_on_the_results": {"notes": ["Through its 8 O, Er shares corners with 8 P. Through its 4 O, each P shares corners with 2 Er and 2 P (P–O–P 124 to 134°). That count leaves out Cs.", "The relaxed crystal is itself among the listed phases, one from the Materials Project, and the Materials Project or the COD lists a sample in its space group.", "No moments survive from a start with parallel spins.", "The band gap is direct, at Γ. The valence bands are as high at a point near k = (0.19, 0, 0.2), to within 0.01 eV. Here k is in the reciprocal axes of the conventional cell."]}, "run_times": {"relaxation_and_ground_state": ["The learned potential PET-OMat, first guess at the structure, which DFT may not use (72 atoms): 12 s on 4 vCPUs (Intel Xeon).", "Our DFT code, r²SCAN single point, 2 runs (72 atoms): 24 s (18 k-points, spin-polarised) and 31 s (48 k-points) on 16 vCPUs (AMD EPYC).", "Our DFT code, r²SCAN relaxation (72 atoms, 18 k-points, 7 steps): 44 s on 16 vCPUs (AMD EPYC).", "Our DFT code, r²SCAN single point with band energies, 2 runs (72 atoms, 18 k-points): 22 s (bands at 15 k-points) and 62 s (bands at 50 k-points) on 16 vCPUs (AMD EPYC).", "Together these used 50 vCPU-minutes."]}}